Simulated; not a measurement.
{"formula": "SrCaB5O9Cl·H2O", "space_group": "P1", "property": "elastic stiffness", "method": {"name": "r²SCAN, from the stresses under strains of about 1% with the atoms relaxed, at 0 K", "program": "dft", "known_error": "In our tests of r²SCAN on semiconductors and insulators without moments, the bulk modulus was typically 6% from the measured one (167 crystals), and the shear modulus 4%, mostly too high (57)."}, "notes": ["The constants are the independent ones, in Voigt's notation, with x along a and y in the plane of a and b.", "The first three moduli are a polycrystal's, as Hill's means of Reuss's and Voigt's bounds, and they give the sound speeds and the Debye temperature. The hydrostatic bulk modulus is a single crystal's, in the limit of zero pressure. The minimum conductivity is Cahill's estimate of what vibrations alone would carry in the same solid fully disordered, at high temperature, and isn't the crystal's.", "An elastically stable crystal can still have unstable vibrations.", "The remaining notes are on the crystal's structure and ground state.", "The gap in r²SCAN is typically 20 to 30% too narrow, by our tests."], "caution": "The crystal's structure or ground state is in some doubt; see the notes after the results.", "structure": {"cell": {"a": 6.384, "b": 6.464, "c": 6.621, "alpha": 75.85, "beta": 60.99, "gamma": 60.75}, "sites": [["Sr", "1a", 0.0281, -0.0275, -0.0132], ["Ca", "1a", 0.8871, 0.4576, 0.4484], ["H", "1a", -0.1093, 0.5753, 0.9981], ["H", "1a", 0.1861, 0.4042, 0.9389], ["B", "1a", 0.3522, 0.9789, 0.3301], ["B", "1a", 0.3779, 0.5693, 0.439], ["B", "1a", 0.4911, 0.1296, 0.5397], ["B", "1a", 0.5918, 0.0258, 0.8785], ["B", "1a", 0.9554, 0.8992, 0.4814], ["O", "1a", 0.0365, 0.5427, 0.0333], ["O", "1a", 0.1063, 0.0323, 0.3193], ["O", "1a", 0.1312, 0.6404, 0.4551], ["O", "1a", 0.2855, 0.1394, 0.497], ["O", "1a", 0.3972, 0.109, 0.8036], ["O", "1a", 0.4733, 0.7298, 0.4053], ["O", "1a", 0.5402, 0.3427, 0.4697], ["O", "1a", 0.5494, 0.0113, 0.1018], ["O", "1a", 0.7475, 0.9305, 0.4293], ["O", "1a", 0.8524, 0.9661, 0.7203], ["Cl", "1a", 0.6253, 0.5113, 0.9138]], "relaxed_in": "r²SCAN", "starting_structure": "a calculated one from the Materials Project"}, "values": {"bulk_modulus_GPa": 85.3, "shear_modulus_GPa": 51.2, "young_modulus_GPa": 128, "poisson_ratio": 0.25, "elastically_stable": true, "elastic_constants_GPa": {"C11": 201, "C12": 58.3, "C13": 47.1, "C22": 154, "C23": 41.8, "C33": 146, "C44": 29.4, "C55": 63.2, "C66": 62.4, "C14": -1.7, "C15": 4.9, "C16": -9.7, "C24": -11.0, "C25": 6.9, "C26": -12.9, "C34": -6.0, "C35": 12.0, "C36": 1.9, "C45": -2.5, "C46": -5.2, "C56": 7.7}, "density_g_per_cm3": 3.02, "hydrostatic_bulk_modulus_GPa": 82.2, "bulk_modulus_bounds_GPa": [82.2, 88.4], "shear_modulus_bounds_GPa": [47.8, 54.6], "universal_anisotropy_index": 0.78, "bulk_over_shear_modulus": 1.67, "young_moduli_along_x_y_z_GPa": [170, 125, 127], "linear_compressibilities_along_x_y_z_per_TPa": [2.64, 4.59, 4.92], "longitudinal_sound_speed_km_per_s": 7.13, "transverse_sound_speed_km_per_s": 4.12, "mean_sound_speed_km_per_s": 4.57, "debye_temperature_K": 623, "minimum_lattice_thermal_conductivity_W_per_m_K": 1.8}, "ground_state": {"method": "r²SCAN", "program": "dft", "energy_above_hull_meV_per_atom": 0, "magnetic_order": "none"}, "notes_on_the_results": {"notes": ["The remaining notes are on the crystal's structure and ground state.", "The crystal's relaxation moved far from the starting structure."]}, "run_times": {"this_property": ["r²SCAN relaxation in a fixed cell for the elastic constants, 13 runs (20 atoms, 120 k-points): from 24 s (4 steps) to 51 s (7 steps) on 16 vCPUs (AMD EPYC), summing to 8.6 min."]}}